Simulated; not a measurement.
{"formula": "C4H12O3Si", "space_group": "P2_1/c", "property": "electric field gradients and quadrupole couplings", "method": {"name": "r²SCAN+rVV10", "program": "dft", "known_error": "In our tests on 74 crystals, 83 quadrupole couplings of various elements lay typically 10% from the measured ones, and within 25% four times in five, though small ones can be far off."}, "notes": ["The gradients are for atoms at rest. Vzz is the tensor's principal value of largest size. A coupling is the size of eQVzz/h, for the isotope's tabulated quadrupole moment Q (Stone, IAEA, INDC(NDS)-0833, 2021). A site's number counts its element's sites in the structure's order.", "Our tests had no ²H. Where water or a CH₃, NH₃ or NH₄ group turns, a measured coupling is an average, and can be far smaller.", "The remaining notes are on the crystal's structure and ground state.", "In a crystal of molecules, the gap in r²SCAN+rVV10 was typically 35 to 45% narrower than by G₀W₀ in our tests."], "caution": "Some of these results are doubtful; see the notes after them.", "values": {"sites": {"H1": {"Vzz_1e21_V_per_m2": 2.66, "asymmetry": 0.11, "isotope": "2H", "quadrupole_coupling_size_MHz": 0.184, "highest_NQR_line_MHz": 0.143}, "H2": {"Vzz_1e21_V_per_m2": 2.65, "asymmetry": 0.12, "isotope": "2H", "quadrupole_coupling_size_MHz": 0.183, "highest_NQR_line_MHz": 0.143}, "H3": {"Vzz_1e21_V_per_m2": 2.69, "asymmetry": 0.11, "isotope": "2H", "quadrupole_coupling_size_MHz": 0.186, "highest_NQR_line_MHz": 0.144}, "H4": {"Vzz_1e21_V_per_m2": 3.1, "asymmetry": 0.14, "isotope": "2H", "quadrupole_coupling_size_MHz": 0.214, "highest_NQR_line_MHz": 0.168}, "H5": {"Vzz_1e21_V_per_m2": 2.81, "asymmetry": 0.04, "isotope": "2H", "quadrupole_coupling_size_MHz": 0.194, "highest_NQR_line_MHz": 0.148}, "H6": {"Vzz_1e21_V_per_m2": 3.23, "asymmetry": 0.19, "isotope": "2H", "quadrupole_coupling_size_MHz": 0.223, "highest_NQR_line_MHz": 0.178}, "H7": {"Vzz_1e21_V_per_m2": 2.81, "asymmetry": 0.03, "isotope": "2H", "quadrupole_coupling_size_MHz": 0.194, "highest_NQR_line_MHz": 0.147}, "H8": {"Vzz_1e21_V_per_m2": 2.96, "asymmetry": 0.17, "isotope": "2H", "quadrupole_coupling_size_MHz": 0.205, "highest_NQR_line_MHz": 0.162}, "H9": {"Vzz_1e21_V_per_m2": 2.67, "asymmetry": 0.11, "isotope": "2H", "quadrupole_coupling_size_MHz": 0.185, "highest_NQR_line_MHz": 0.144}, "H10": {"Vzz_1e21_V_per_m2": 2.66, "asymmetry": 0.1, "isotope": "2H", "quadrupole_coupling_size_MHz": 0.184, "highest_NQR_line_MHz": 0.142}, "H11": {"Vzz_1e21_V_per_m2": 2.85, "asymmetry": 0.02, "isotope": "2H", "quadrupole_coupling_size_MHz": 0.197, "highest_NQR_line_MHz": 0.149}, "H12": {"Vzz_1e21_V_per_m2": 2.69, "asymmetry": 0.1, "isotope": "2H", "quadrupole_coupling_size_MHz": 0.186, "highest_NQR_line_MHz": 0.144}, "Si": {"Vzz_1e21_V_per_m2": -0.84, "asymmetry": 0.19}, "C1": {"Vzz_1e21_V_per_m2": 4.28, "asymmetry": 0.45}, "C2": {"Vzz_1e21_V_per_m2": 4.25, "asymmetry": 0.49}, "C3": {"Vzz_1e21_V_per_m2": -0.93, "asymmetry": 0.4}, "C4": {"Vzz_1e21_V_per_m2": 4.34, "asymmetry": 0.4}, "O1": {"Vzz_1e21_V_per_m2": -17.1, "asymmetry": 0.89, "Vzz_axis": "at 89° to the line to its nearest atom, an H", "isotope": "17O", "quadrupole_coupling_size_MHz": 10.6, "highest_NQR_line_MHz": 2.84}, "O2": {"Vzz_1e21_V_per_m2": -15.6, "asymmetry": 1.0, "isotope": "17O", "quadrupole_coupling_size_MHz": 9.68, "highest_NQR_line_MHz": 2.56}, "O3": {"Vzz_1e21_V_per_m2": -16.4, "asymmetry": 0.95, "Vzz_axis": "at 89° to the line to its nearest atom, an H", "isotope": "17O", "quadrupole_coupling_size_MHz": 10.2, "highest_NQR_line_MHz": 2.71}}}, "structure": {"cell": {"a": 7.151, "b": 8.208, "c": 11.909, "beta": 99.55}, "sites": [["H", "4e", -0.0039, 0.1429, 0.0277], ["H", "4e", 0.0266, 0.648, 0.002], ["H", "4e", 0.1222, 0.1408, 0.2145], ["H", "4e", 0.1784, 0.6234, 0.7589], ["H", "4e", 0.1745, 0.0062, 0.7629], ["H", "4e", 0.2843, 0.7317, 0.5944], ["H", "4e", 0.285, 0.5644, 0.3986], ["H", "4e", 0.3333, 0.6336, 0.9375], ["H", "4e", 0.3656, 0.1113, 0.2644], ["H", "4e", 0.356, 0.1053, 0.5736], ["H", "4e", 0.4168, 0.0461, 0.8111], ["H", "4e", 0.4143, 0.1863, 0.0939], ["Si", "4e", 0.2209, 0.2331, 0.9033], ["C", "4e", 0.0111, 0.7329, 0.5415], ["C", "4e", 0.2249, 0.1074, 0.2902], ["C", "4e", 0.2782, 0.0366, 0.8382], ["C", "4e", 0.4022, 0.2138, 0.5317], ["O", "4e", 0.1722, 0.7012, 0.6276], ["O", "4e", 0.1851, 0.5537, 0.8269], ["O", "4e", 0.4182, 0.6826, 0.0028]], "relaxed_in": "r²SCAN+rVV10", "starting_structure": "a measured one from the Crystallography Open Database"}, "ground_state": {"method": "r²SCAN+rVV10", "program": "dft", "energy_above_hull_meV_per_atom": 355, "magnetic_order": "none"}, "notes_on_the_results": {"notes": ["By Löwdin's projections, O1's p orbital along the axis of Vzz holds 1.94 electrons, and the two across it 1.49 each on average; O2's p orbital along the axis of Vzz holds 1.90 electrons, and the two across it 1.50 each on average; O3's p orbital along the axis of Vzz holds 1.92 electrons, and the two across it 1.50 each on average. These counts move charge from anions to cations, so they compare only between sites with like neighbours, and to about 0.03 electron. In our tests such counts followed large changes of a gradient, but not always those of about 10%.", "Where the asymmetry is near 1, Vzz's sign and axis say little.", "The remaining notes are on the crystal's structure and ground state.", "Its volume ends 5% smaller than in the measured structure from which it began. The calculation leaves out thermal and zero-point expansion."]}, "run_times": {"this_property": ["r²SCAN+rVV10 single point with electric field gradients (80 atoms, 72 k-points): 38 s on 16 vCPUs (Intel Xeon).", "r²SCAN+rVV10 single point (80 atoms, 72 k-points): 41 s on 16 vCPUs (Intel Xeon).", "Together these used 21 vCPU-minutes."]}}